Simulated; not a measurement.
{"formula": "CsRb2CaF5", "space_group": "Immm", "property": "effective masses", "method": {"name": "r²SCAN without spin–orbit coupling or phonons, as the bare bands' conductivity masses, averaged over each edge's carriers at 300 K", "program": "The DFT code and BoltzTraP2 26.3.1", "known_error": "We have no test on bands as narrow as its holes', whose masses depend strongly on the functional, and whose real carriers often hop as small polarons, while in our tests the electrons' masses of 12 semiconductors were 8% off HSE06's."}, "notes": ["A carrier's mass is the harmonic mean over directions.", "The distance to the next band is the least at one k-point, among the states within 0.1 eV of the edge.", "The remaining notes are on the crystal's structure and ground state.", "The gap of a halide in r²SCAN is typically 25 to 35% too narrow, by our tests."], "values": {"electron_mass_mₑ": 0.56, "electron_masses_by_direction_mₑ": {"along c": 0.55, "along a": 0.57, "along b": 0.57}, "electron_density_of_states_mass_mₑ": 0.55, "effective_density_of_conduction_states_at_300_K_per_cm3": 1e+19, "conduction_bottom_at": "Γ", "distance_to_the_next_conduction_band_eV": 1.78, "hole_mass_mₑ": 9.7, "hole_masses_by_direction_mₑ": {"along b": 3.9, "along a": 31, "along c": 50}, "hole_density_of_states_mass_mₑ": 15, "effective_density_of_valence_states_at_300_K_per_cm3": 1.4e+21, "valence_top_at": "Γ", "distance_to_the_next_valence_band_eV": 0.0}, "structure": {"cell": {"a": 4.401, "b": 6.581, "c": 13.166}, "sites": [["Cs", "2a", 0, 0, 0], ["Rb", "4j", 0.5, 0, 0.2844], ["Ca", "2c", 0.5, 0.5, 0], ["F", "2d", 0.5, 0, 0.5], ["F", "8l", 0, 0.2341, 0.3751]], "relaxed_in": "r²SCAN", "starting_structure": "a calculated one from the Alexandria database"}, "ground_state": {"method": "r²SCAN", "program": "dft", "energy_above_hull_meV_per_atom": 16, "magnetic_order": "none"}, "run_times": {"this_property": ["r²SCAN single point with band energies, 2 runs (9 atoms, 48 k-points): 17 s (bands at 78 k-points) and 19 s (bands at 65 k-points) on 4 vCPUs (Intel Xeon).", "r²SCAN single point with band energies, 3 runs (9 atoms, 48 k-points): from 6 s (bands at 257 k-points) to 30 s (bands at 320 k-points) on 16 vCPUs, summing to 45 s.", "BoltzTraP2, band interpolation and Boltzmann transport (9 atoms, 10 bands, 368 irreducible k-points): 6 s on 4 vCPUs (AMD EPYC).", "Together these used 15 vCPU-minutes."]}}